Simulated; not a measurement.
{"fragment": "Ir(MeCp)(cod)", "formula": "IrC14H19", "covered_by": "O*, 8 in the cell, or 5.0 a nm²", "abbreviations": {"MeCp": "methylcyclopentadienyl, C6H7", "cod": "1,5-cyclooctadiene, C8H12"}, "face": "Ir(111)", "about": "Part of a network of reactions for the thermal atomic layer deposition of Ir on itself. The slab was cut from the crystal at rev-vdW-DF2's lattice (a = 3.859 Å), and is 11.1 Å thick, with its lowest 67% of atoms held. In rev-vdW-DF2's tests of this slab with Cl, CO and an adatom, a finer k-mesh than the energies' moved an energy of adsorption by up to 0.02 eV (1.0%), a wider cell (where the site was the same) by 0.05 eV (2.3%), and more held layers by 0.06 eV (2.9%), where the percentages are of those energies' mean size.", "method": "Plane-wave PAW DFT in our DFT code. rev-vdW-DF2 made the structures and vibrations, from starts that learned potentials proposed, and r²SCAN+rVV10, optB88-vdW and RPBE are single points on those structures. optB88-vdW is close kin to rev-vdW-DF2, so their agreement shows little. RPBE has no dispersion, so it binds large fragments too weakly, to the slab and to each other. A star marks what is adsorbed. Energies are electronic, with no zero-point energy unless they say so. PET-MAD ran with D3 dispersion. The slab is Ir150, with its lowest 100 atoms held, in a cell of 1.61 nm² by 32.5 Å, with a dipole correction. Its k-mesh is 2×2 shifted for structures and 3×3 shifted for energies, which are extrapolated from a Gaussian smearing of 0.2 eV. Each energy had a search for lower electronic states. rev-vdW-DF2's also tested for a magnet, and the other methods have spin only where it found one. In a bond or a structure the slab's atoms are marked (s) and the layer's (l), and z is from the slab's highest atom under the layer alone. Atoms count as bonded within 1.22 times the sum of their covalent radii plus 0.1 Å, and hollows of different stacking aren't told apart. Wavenumbers are with the slab held still, so by the reduced mass the stretch of a bond to one of its atoms is too low, by up to about half where that atom is much the lighter. The layer is held still too, so the stretch of a heavy atom's bond to one of its light atoms can be several times too low. The layer's copies are spectators, and whatever the equation names is added to them. Every structure has that same count, which stay whole on the slab but are arranged anew, and its energy is taken against the layer alone, as its own search arranged it, which needn't be the lowest way. What is added can squeeze the spectators into the rest of a small cell, which can cost more than on a wide face at this coverage. Only a metal atom that is added, bare or in a complex, may bond to spectators, and not if one of its ligands is their like. Any other bond to one counts as another species, and so as another step. Whether such a layer would form, or last at a process's temperature, isn't tested here.", "the_layer_alone_in_rev-vdW-DF2": {"copies_by_their_bonds": {"O to 3 Ir": 8}}, "known_errors": ["Against 9 binding energies of H, O and small molecules on Ru, Rh and Ir, derived from measurements, the mean absolute error was 0.33 eV (29% of the mean size) in rev-vdW-DF2, 0.49 (43%) in r²SCAN+rVV10, 0.33 (29%) in optB88-vdW and 0.29 (25%) in RPBE. In rev-vdW-DF2, all of them were too strong. RPBE's error is mostly that of NH₃ and two alkanes, which it binds too weakly or not at all. In rev-vdW-DF2, 7 differences between them of over 0.2 eV (0.61 on average) were 25% off, and 100% had the right sign. So rev-vdW-DF2 missed our pass mark (0.2 eV and 25%, with differences under 50% off and 85% right in sign). Trends between faces are barely tested. No measured case had a halogen, a precursor or a large ligand, or was on Mo or a compound.", "In all 26 whole reactions that were checked against tabulated enthalpies (of metal halides, carbonyls and RuO₄), all four methods put the way from the gaseous precursor to the film too far uphill, by a mean 1.6 to 1.9 eV a molecule (47% to 57% of the mean size). Their spread doesn't show this error, and how it's shared among the steps is unknown.", "That check is of clean faces. Among spectators only two values were checked, water's binding among O on Ru and CO's barrier to burning among O on Rh (with 0.44 of a layer, against the measured 0.5), and the mean absolute error was 0.18 eV (20% of the mean size) in rev-vdW-DF2, 0.33 (37%) in r²SCAN+rVV10, 0.18 (21%) in optB88-vdW and 0.27 (30%) in RPBE. These are too few for a pass.", "A lower arrangement may exist. A fragment that is no step's reactant has seldom had such a start.", "Of 161 random states and tops on covered faces, a search twice as long from another seed found one lower by over 0.1 eV for 29 (18%), by 1.12 eV at most, and only a higher one for 25. It found one for 1 of the 2 that had none.", "In 14 random cases with no spin in the narrower cells, VASP's r²SCAN+rVV10 gave the saddles' heights over their two ends within 0.008 eV of this program's on average (1.0% of their mean size), and 0.04 eV at worst."], "search": "The learned potential PET-MAD relaxed 56 starts, and then 32 changes to the lowest. The starts brought the free molecule down onto the layer or into a hole in it, or took its poses from the clean face, so a lower form may lie behind a barrier. Another learned potential relaxed the lowest again. DFT relaxed 5 of the proposed structures.", "reaction": "Ir(MeCp)(cod)(g) → Ir(MeCp)(cod)*", "its_energy_eV": {"covered": {"rev-vdW-DF2": -1.5, "r²SCAN+rVV10": -1.85, "optB88-vdW": -1.65, "RPBE": 0.21, "range": "2.06 eV, 158% of their mean size (0.35 eV without RPBE)", "signs": "differ, but only by RPBE's"}, "clean": {"rev-vdW-DF2": -1.29, "r²SCAN+rVV10": -1.65, "optB88-vdW": -1.37, "RPBE": 0.44}}, "rise_from_the_clean_face_eV": {"rev-vdW-DF2": -0.21, "r²SCAN+rVV10": -0.2, "optB88-vdW": -0.28, "RPBE": -0.24, "range": "0.08 eV, 34% of their mean size (0.08 eV without RPBE)", "signs": "agree"}, "in_rev-vdW-DF2": {"bonded": "C to 1 Ir", "bonded_on_the_clean_face": "C to 1 Ir", "bonds_to_the_slab_Å": {"C11–Ir(s)": [2.16]}, "own_bonds_Å": {"Ir1–C6": 2.35, "C2–C6": 1.49, "Ir1–C7": 2.33, "C6–C7": 1.43, "Ir1–C9": 2.21, "C7–C9": 1.42, "Ir1–C11": 2.27, "C9–C11": 1.49, "C11–H12": 1.18, "Ir1–C13": 2.2, "C6–C13": 1.42, "C11–C13": 1.49, "Ir1–C15": 2.13, "Ir1–C17": 2.13, "C15–C17": 1.44, "C17–C19": 1.53, "C19–C22": 1.54, "Ir1–C25": 2.13, "C22–C25": 1.52, "Ir1–C27": 2.15, "C25–C27": 1.43, "C27–C29": 1.52, "C15–C32": 1.51, "C29–C32": 1.54}, "bader_charge_e": 0.5, "bader_charges_e": {"Ir1": 0.55, "C2": 0.05, "C6": -0.03, "C7": -0.06, "C9": -0.11, "C11": -0.17, "C13": -0.1, "C15": -0.08, "C17": -0.09, "C19": 0.05, "C22": 0.05, "C25": -0.09, "C27": -0.09, "C29": 0.06, "C32": 0.06}, "work_function_eV": {"the_layer_alone": 6.11, "with_it": 4.44}, "wavenumbers_cm-1": "23 25 36 49 63 75 96 102 148 162 171 180 195 248 269 291 312 329 357 393 399 401 482 493 518 569 585 599 632 679 692 717 775 797 809 824 829 832 859 865 884 887 896 925 961 962 974 978 992 994 996 1004 1010 1041 1059 1074 1143 1151 1159 1168 1194 1196 1217 1225 1244 1279 1284 1313 1314 1337 1346 1349 1363 1364 1404 1419 1430 1432 1433 1440 1442 1464 1471 2300 2904 2907 2941 2945 2951 2953 2956 2982 2991 3002 3004 3010 3029 3032 3034 3109 3117 3135", "to_the_nearest_spectators_Å": ["H12–O(l) 2.34", "H26–O(l) 2.50", "C13–O(l) 2.92"], "structure_Å": "Ir1 0.00 0.00 4.14; C2 -2.93 1.69 5.01; H3 -3.48 0.75 5.14; H4 -2.60 2.05 5.99; H5 -3.64 2.43 4.58; C6 -1.79 1.53 4.06; C7 -0.56 2.26 4.06; H8 -0.28 3.01 4.80; C9 0.22 1.86 2.96; H10 1.20 2.25 2.69; C11 -0.55 0.89 2.13; H12 0.07 -0.10 2.06; C13 -1.75 0.63 2.96; H14 -2.54 -0.06 2.69; C15 -0.80 -1.37 5.57; H16 -1.89 -1.23 5.64; C17 -0.33 -2.09 4.42; H18 -1.09 -2.41 3.71; C19 0.95 -2.93 4.41; H20 1.11 -3.36 5.41; H21 0.80 -3.77 3.72; C22 2.17 -2.11 3.95; H23 2.28 -2.21 2.85; H24 3.11 -2.50 4.38; C25 2.03 -0.63 4.25; H26 2.65 0.01 3.61; C27 1.65 -0.10 5.52; H28 1.98 0.92 5.74; C29 1.41 -0.98 6.74; H30 1.77 -0.47 7.64; H31 2.00 -1.90 6.65; C32 -0.08 -1.31 6.90; H33 -0.23 -2.26 7.45; H34 -0.57 -0.53 7.51; Ir(s) -0.56 0.93 -0.03; O(l) -0.63 -2.17 1.23; O(l) 3.48 0.13 1.25; O(l) -3.28 2.43 1.24"}, "run_times": ["a search for a fragment's layers with the learned potential PET-MAD (179 atoms): 2,130 s on 16 vCPUs (AMD EPYC).", "anneals by molecular dynamics, and relaxations with a learned potential, and not DFT (158 atoms): 141 s on one shared H100.", "relaxations with a learned potential, and not DFT, 2 runs (158 to 192 atoms): 1 to 4 s each on one shared H100.", "rev-vdW-DF2 relaxation of a slab in our DFT code, 9 runs (158 to 192 atoms): 162 to 5,053 s each on 16 vCPUs (AMD EPYC, Intel Xeon).", "a run of our DFT code that needed more memory, 3 runs (158 to 192 atoms): 204 to 379 s each on 16 vCPUs (AMD EPYC).", "rev-vdW-DF2 single point on a slab in our DFT code, with a search for lower electronic states, 3 runs (158 to 192 atoms): 683 to 979 s each on 32 vCPUs (AMD EPYC).", "a search for a fragment's poses with the learned potential PET-MAD (184 atoms): 1,918 s on 16 vCPUs (AMD EPYC).", "a search for a fragment's poses among spectators with the learned potential PET-MAD (192 atoms): 1,079 s on 16 vCPUs (Intel Xeon).", "r²SCAN+rVV10 single point on a slab in our DFT code, with a search for lower electronic states, 2 runs (158 to 192 atoms): 733 to 2,136 s each on 16 vCPUs (AMD EPYC, Intel Xeon).", "optB88-vdW single point on a slab in our DFT code, with a search for lower electronic states, 2 runs (158 to 192 atoms): 217 to 576 s each on 16 vCPUs (AMD EPYC, Intel Xeon).", "RPBE single point on a slab in our DFT code, with a search for lower electronic states, 2 runs (158 to 192 atoms): 166 to 366 s each on 16 vCPUs (AMD EPYC).", "rev-vdW-DF2 single point on a slab in our DFT code, with a search for lower electronic states (158 atoms): 92 s on 16 vCPUs (AMD EPYC).", "rev-vdW-DF2 force constants of an adsorbate by finite differences in our DFT code, 6 runs (192 atoms): 1,791 to 9,206 s each on 16 vCPUs (AMD EPYC, Intel Xeon)."]}